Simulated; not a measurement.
{"formula": "Zr2SiAsSe2", "space_group": "P-4m2", "property": "electric field gradients and quadrupole couplings", "method": {"name": "r²SCAN+rVV10", "program": "dft", "known_error": "In our tests on 74 crystals, 83 quadrupole couplings of various elements lay typically 10% from the measured ones, and within 25% four times in five, though small ones can be far off."}, "notes": ["The gradients are for atoms at rest. Vzz is the tensor's principal value of largest size. A coupling is the size of eQVzz/h, for the isotope's tabulated quadrupole moment Q (Stone, IAEA, INDC(NDS)-0833, 2021)."], "caution": "Some of these results are doubtful; see the notes after them.", "structure": {"cell": {"a": 3.703, "c": 8.283}, "sites": [["Zr", "2g", 0, 0.5, 0.2538], ["Si", "1a", 0, 0, 0], ["As", "1b", 0.5, 0.5, 0], ["Se", "2g", 0, 0.5, 0.6235]], "relaxed_in": "r²SCAN+rVV10", "starting_structure": "a calculated one, made by putting other elements into a structure from the Materials Project or the Crystallography Open Database and relaxing it with the learned potential PET-OMat"}, "values": {"sites": {"Zr": {"Vzz_1e21_V_per_m2": 2.18, "asymmetry": 0.14, "isotope": "91Zr", "quadrupole_coupling_size_MHz": 9.29, "highest_NQR_line_MHz": 2.78}, "Si": {"Vzz_1e21_V_per_m2": -6.93, "asymmetry": 0.0}, "As": {"Vzz_1e21_V_per_m2": -15.7, "asymmetry": 0.0, "Vzz_axis": "along c", "isotope": "75As", "quadrupole_coupling_size_MHz": 118, "highest_NQR_line_MHz": 59.1}, "Se": {"Vzz_1e21_V_per_m2": -3.03, "asymmetry": 0.31}}}, "ground_state": {"method": "r²SCAN+rVV10", "program": "dft", "energy_above_hull_meV_per_atom": 41, "magnetic_order": "none"}, "notes_on_the_results": {"notes": ["By Löwdin's projections, As's p orbital along the axis of Vzz holds 1.35 electrons, and the two across it 1.10 each on average. These counts move charge from anions to cations, so they compare only between sites with like neighbours, and to about 0.03 electron. In our tests such counts followed large changes of a gradient, but not always those of about 10%.", "At Zr, Si and Se, a coarser mesh of k-points may change the gradient by up to a quarter, or by 0.04 × 10²¹ V/m² where it is small.", "The remaining notes are on the crystal's structure and ground state.", "The crystal's relaxation moved far from the starting structure.", "The crystal's strongest bonds, judged by their lengths, formed layers before its relaxation, and now form a three-dimensional network."]}, "run_times": {"this_property": ["r²SCAN+rVV10 single point with electric field gradients (6 atoms, 3,388 k-points): 17 s on 16 vCPUs (AMD EPYC).", "r²SCAN+rVV10 single point with electric field gradients (6 atoms, 1,620 k-points): 23 s on 4 vCPUs (AMD EPYC).", "r²SCAN+rVV10 single point (6 atoms, 768 k-points): 18 s on 4 vCPUs (AMD EPYC).", "Together these used 7.3 vCPU-minutes."]}}